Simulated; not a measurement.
{"formula": "W3Cr", "space_group": "Fm-3m", "property": "orbital make-up of the electronic states", "method": {"name": "r²SCAN, with Löwdin's projections of the states", "program": "our DFT code", "known_error": "In our tests on 61 crystals, our DFT code and VASP agreed within 0.05 eV on a centre and 1 point on a share nine times in ten, but another choice of orbitals often changes a share by 10 to 60% of itself, and typically moves a centre by 0.1 eV, or by 0.3 for an early metal's d and 0.7 for a metal's p."}, "notes": ["Our DFT code projects the states on free atoms' orbitals, made orthogonal by Löwdin's method, and our own script averages over energy, so counts and shares are approximate.", "A shell's centre is the mean energy of the middle 80% of its filled states, over all its element's atoms, and its marks are the means around their 10% and 90% points. Its count includes its share of the bonds, so a formally empty shell has one too.", "Energies are from the Fermi level, and states are counted down to −17 eV. A shell may have gaps between its marks, so its centre is a mean and needn't be a level. Weight in a distant band can pull a mark far out, and the centre too.", "Densities of states are of both spins, and are converged to about 5%, except beside narrow peaks and in dips. Those at the Fermi level are averaged over about 0.1 eV, so beside a steep edge they take in its tail.", "The rest of the states lies in shells that aren't named, such as most elements' outer s, or in no orbital, as between the atoms. Most metals' empty p shells aren't projected on, so their neighbours' counts and shares take in part of that weight.", "These states are calculated without spin–orbit coupling, which would split W 5d.", "The remaining notes are on the crystal's structure and ground state.", "r²SCAN puts the magnetic metals Cr, Fe and Co too low in energy beside many of their compounds, so one that has been made can seem unstable, most of all where that element is among its competing phases."], "caution": "The crystal's structure or ground state is in some doubt; see the notes after the results.", "values": {"filled_shells": {"W 5d": {"electrons_per_atom": 4.9, "centre_eV": -3.18, "lower_mark_eV": -5.3, "upper_mark_eV": -1.3}, "Cr 3d": {"electrons_per_atom": 5.1, "centre_eV": -2.28, "lower_mark_eV": -4.7, "upper_mark_eV": -0.8}}, "states_at_the_fermi_level_per_eV_per_atom": 0.33, "mean_states_per_eV_per_atom_in_ranges_from_the_fermi_level": {"−1.5 to 0 eV": 0.62, "−0.3 to 0 eV": 0.36, "0 to 0.3 eV": 0.44, "0 to 1.5 eV": 1.07}, "shares_at_the_fermi_level_percent": {"W 5d": 50, "Cr 3d": 36, "the rest": 14}, "states_at_the_fermi_level_per_eV_per_atom_of_its_element": {"W 5d": 0.22, "Cr 3d": 0.48}}, "structure": {"cell": {"a": 6.199}, "sites": [["W", "4a", 0, 0, 0], ["W", "8c", 0.25, 0.25, 0.25], ["Cr", "4b", 0.5, 0.5, 0.5]], "relaxed_in": "r²SCAN", "starting_structure": "a calculated one from the Alexandria database"}, "ground_state": {"method": "r²SCAN", "program": "our DFT code", "energy_above_hull_meV_per_atom": 123, "magnetic_order": "ferromagnetic"}, "notes_on_the_results": {"notes": ["Within 1.5 eV of the Fermi level the density of states, per eV and atom and averaged over about 0.1 eV, is highest (1.99) at +1.30 eV. Within 1.5 eV of the Fermi level it is lowest (0.32) at −0.05 eV.", "The remaining notes are on the crystal's structure and ground state.", "DFT often gives a metal weak moments that the real one lacks, so this one's may not be real."]}, "run_times": {"this_property": ["Our DFT code, r²SCAN single point with density of states (4 atoms, 10×10×10 k-mesh, 18×18×18 k-mesh for the density of states, spin-polarised): 36 s on 4 vCPUs (AMD EPYC)."]}}